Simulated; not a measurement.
{"formula": "Cs2Mn(SO4)2·6H2O", "space_group": "P2_1/c", "property": "surface energy and band edges", "of": {"face": "(0 1 0)", "termination": "O, with OH at 0.65 Å beneath it as cut"}, "method": {"name": "r²SCAN+U (U = 1.7 eV on Mn) on a slab, with HSE06 for the band edges that are marked so", "program": "dft", "known_error": "Magnets with a gap are untested, and on ten faces of other crystals ionisation energies were on average 0.8 eV too low in r²SCAN and 0.4 eV off in HSE06, and up to 1.7 and 1.1 too low. No slab in those tests had a U."}, "notes": ["The slab was started in the crystal's magnetic order, and no other was tried at the face.", "The band edges are the crystal's own, and leave out the face's states in the gap.", "The moments are sizes, for each element's outermost atoms, however deep those lie. Each is within a sphere whose radius is about 0.4 of its atom's shortest bond, so a change in that bond at the face changes the value by that alone.", "The cut breaks 7.0 Cs–O (3.14 to 3.40 Å) bonds per nm², besides 7.0 H···O (1.70 to 1.74 Å) hydrogen bonds, for the two new faces together.", "With a U, the d or f electrons at a face may have several states, and no other was sought.", "The slab is bare and stoichiometric. A learned potential (PET-OMat) chose its cut and starting positions, from which r²SCAN+U relaxed it, with its middle held. A reconstruction may have been missed.", "The remaining notes are on the crystal's structure and ground state.", "In our tests on oxides of divalent Mn or Ni, the gap in r²SCAN with a U was mostly too narrow, by up to 1.8 eV.", "r²SCAN+U can choose the wrong magnetic order, or give one to a crystal that really has none."], "caution": "The crystal's structure or ground state is in some doubt; see the notes after the results.", "structure": {"cell": {"a": 6.388, "b": 12.946, "c": 9.388, "beta": 107.11}, "sites": [["Cs", "4e", 0.3546, 0.1441, 0.6324], ["Mn", "2a", 0, 0, 0], ["H", "4e", 0.0247, 0.6867, 0.6576], ["H", "4e", 0.079, 0.6011, 0.7814], ["H", "4e", 0.0899, 0.1312, 0.2426], ["H", "4e", 0.3182, 0.6442, 0.5205], ["H", "4e", 0.321, 0.1023, 0.219], ["H", "4e", 0.3443, 0.5661, 0.4014], ["S", "4e", 0.2612, 0.6441, 0.1025], ["O", "4e", 0.0013, 0.1138, 0.8237], ["O", "4e", 0.0613, 0.6811, 0.1376], ["O", "4e", 0.1649, 0.1149, 0.1683], ["O", "4e", 0.2007, 0.5783, 0.9681], ["O", "4e", 0.304, 0.5704, 0.4943], ["O", "4e", 0.3919, 0.7338, 0.08], ["O", "4e", 0.3977, 0.5821, 0.2299]], "relaxed_in": "r²SCAN+U (U = 1.7 eV on Mn)", "starting_structure": "a calculated one from the Materials Project", "slab": {"atoms": 124, "thickness_A": 25.9, "surface_cell": {"a": 6.39, "b": 9.39, "gamma": 107.1}}}, "values": {"surface_energy_J_per_m2": 0.31, "ionisation_energy_eV": 5.7, "electron_affinity_eV": 1.38, "ionisation_energy_hse06_eV": 6.47, "electron_affinity_hse06_eV": 1.04, "gap_at_face_eV": 4.2, "empty_surface_states_below_conduction_bottom_eV": 0.12, "tensile_surface_stress_averaged_over_directions_N_per_m": 0.3, "outer_atoms_move_out_from_slab_middle_A": {"O": -0.02}, "moment_within_spheres_of_topmost_atoms_μB": {"Mn": 4.29}, "their_moment_within_spheres_in_the_crystal_μB": {"Mn": 4.29}}, "ground_state": {"method": "r²SCAN+U", "program": "dft", "energy_above_hull_meV_per_atom": 0, "magnetic_order": "ferromagnetic", "kind_of_order_is_decided_in_this_method": false}, "notes_on_the_results": {"notes": ["The remaining notes are on the crystal's structure and ground state.", "The magnetic order is undecided, since the lowest states are too close to rank with confidence.", "The gap depends on the order: in r²SCAN+U and on the same k-points, another state, with opposed spins and no net moment, has a gap that is 0.07 eV wider."]}, "run_times": {"this_property": ["The learned potential PET-OMat, first guess at the structure, which DFT may not use (62 atoms): 21 s on 4 vCPUs (AMD EPYC).", "The learned potential PET-OMat, screening and relaxations of candidate slabs, 5 runs: from 7 s (at most 96 atoms) to 35 min (at most 200 atoms, 13 faces) on 16 vCPUs (AMD EPYC), summing to 48 min.", "r²SCAN+U relaxation in a fixed cell, 7 runs (spin-polarised, cell with vacuum): from 83 s (62 atoms, 6 k-points, 9 steps) to 11 min (124 atoms, 6 k-points, 15 steps) on 16 vCPUs, summing to 43 min.", "r²SCAN+U single point, 12 runs (spin-polarised): from 15 s (62 atoms, 24 k-points) to 4.5 min (124 atoms, 12 k-points, cell with vacuum) on 16 vCPUs, summing to 20 min.", "r²SCAN+U single point with band energies, 5 runs (spin-polarised): from 29 s (62 atoms, 8 k-points, bands at 1 k-point) to 22 min (310 atoms, 4 k-points, bands at 12 k-points, cell with vacuum) on 16 vCPUs (Intel Xeon), summing to 42 min.", "HSE06 single point (62 atoms, 8 k-points, spin-polarised): 50 s on 32 vCPUs (Intel Xeon).", "HSE06 single point, 2 runs (spin-polarised, cell with vacuum): 3.1 min (62 atoms, 4 k-points) and 3.3 min (186 atoms, 1 k-point) on 16 vCPUs (Intel Xeon).", "Together these used 43 vCPU-hours.", "These runs were for 4 cuts of its faces together."]}}